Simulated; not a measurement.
{"formula": "KAsOF4", "space_group": "P2_1/c", "property": "surface energy and band edges", "of": {"face": "(0 0 1)", "termination": "2 F, with KF at 0.20 Å beneath it as cut"}, "method": {"name": "r²SCAN on a slab, with HSE06 for the band edges that are marked so", "program": "dft", "known_error": "In our tests on ten faces, ionisation energies were on average 0.4 eV off in HSE06 and 0.8 in r²SCAN, and up to 1.1 and 1.7 too low (MgO), and seven faces' affinities 0.3 and 0.4 eV off on average, and up to 0.9 and 1.2; the surface energy is untested."}, "notes": ["The cut breaks 20.3 K–F (2.81 to 2.97 Å) bonds per nm², for the two new faces together.", "The slab is bare and stoichiometric. A learned potential (PET-OMat) chose its cut and starting positions, from which r²SCAN relaxed it, with its middle held. A reconstruction may have been missed.", "The remaining notes are on the crystal's structure and ground state.", "The gap of a halide in r²SCAN is typically 25 to 35% too narrow, by our tests."], "caution": "Some of these results are doubtful; see the notes after them.", "values": {"surface_energy_J_per_m2": 0.14, "ionisation_energy_eV": 7.6, "electron_affinity_eV": 2.6, "ionisation_energy_hse06_eV": 8.62, "electron_affinity_hse06_eV": 2.22, "gap_at_face_eV": 5.0, "tensile_surface_stress_averaged_over_directions_N_per_m": 0.2, "outer_atoms_move_out_from_slab_middle_A": {"F": -0.01}}, "structure": {"cell": {"a": 5.148, "b": 5.732, "c": 14.287, "beta": 109.79}, "sites": [["K", "4e", 0.1566, 0.1315, 0.1504], ["As", "4e", 0.4808, 0.1207, 0.418], ["O", "4e", 0.3111, 0.1112, 0.5088], ["F", "4e", 0.2455, 0.5789, 0.8367], ["F", "4e", 0.2845, 0.6585, 0.52], ["F", "4e", 0.2681, 0.157, 0.8481], ["F", "4e", 0.3426, 0.6116, 0.1684]], "relaxed_in": "r²SCAN", "starting_structure": "a measured one from the Crystallography Open Database", "slab": {"atoms": 56, "thickness_A": 26.9, "surface_cell": {"a": 5.15, "b": 5.73, "gamma": 90.0}}}, "ground_state": {"method": "r²SCAN", "program": "dft", "energy_above_hull_meV_per_atom": 0, "magnetic_order": "none"}, "notes_on_the_results": {"notes": ["The face is weakly bound and r²SCAN lacks long-range dispersion forces, so its surface energy may be too low."]}, "run_times": {"this_property": ["The learned potential PET-OMat, first guess at the structure, which DFT may not use (28 atoms): 9 s on 4 vCPUs (AMD EPYC).", "The learned potential PET-OMat, screening and relaxations of candidate slabs, 4 runs: from 2.8 min (at most 128 atoms, 1 face) to 9.7 min (at most 128 atoms, 13 faces) on 16 vCPUs, summing to 21 min.", "r²SCAN relaxation in a fixed cell, 6 runs (cell with vacuum): from 14 s (28 atoms, 12 k-points, 4 steps) to 3.3 min (140 atoms, 6 k-points, 5 steps) on 16 vCPUs (Intel Xeon), summing to 7.5 min.", "r²SCAN single point, 5 runs (28 atoms): from 18 s (9 k-points, cell with vacuum) to 38 s (16 k-points, cell with vacuum) on 4 vCPUs (Intel Xeon), summing to 2.2 min.", "r²SCAN single point, 7 runs (cell with vacuum): from 18 s (84 atoms, 2 k-points) to 95 s (140 atoms, 6 k-points) on 16 vCPUs (Intel Xeon), summing to 6.0 min.", "r²SCAN single point with band energies, 3 runs (cell with vacuum): from 48 s (56 atoms, 16 k-points, bands at 28 k-points) to 2.8 min (140 atoms, 6 k-points, bands at 17 k-points) on 16 vCPUs (Intel Xeon), summing to 6.0 min.", "r²SCAN single point with band energies (28 atoms, 18 k-points, bands at 1 k-point): 15 s on 4 vCPUs (Intel Xeon).", "HSE06 single point with band energies (28 atoms, 18 k-points, bands at 2 k-points): 23 s on 16 vCPUs (Intel Xeon).", "HSE06 single point, 3 runs (cell with vacuum): from 46 s (28 atoms, 9 k-points) to 3.2 min (84 atoms, 3 k-points) on 16 vCPUs (Intel Xeon), summing to 5.3 min.", "Together these used 12 vCPU-hours.", "These runs were for 3 cuts of its faces together."]}}